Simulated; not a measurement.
{"formula": "Ca2Cu3AgGe4", "space_group": "P-4m2", "property": "plasma frequency and Fermi velocity", "method": {"name": "r²SCAN", "program": "The DFT code and BoltzTraP2 26.3.1", "known_error": "In our tests on 28 metals, its plasma frequencies missed the measured ones by 13% in the median and were mostly too high, most of all in the magnets Fe and FeSn, at 1.7 and 2.6 times the measured."}, "notes": ["BoltzTraP2 interpolated the bands from 1887 irreducible k-points. The sums over the Fermi surface are at 300 K, without spin–orbit coupling. The plasma frequency is Drude's, unscreened. All electrons are taken to have one mean free path λ, which isn't calculated. Correlations that make electrons heavier are left out."], "structure": {"cell": {"a": 4.165, "c": 10.387}, "sites": [["Ca", "2g", 0, 0.5, 0.2519], ["Cu", "1a", 0, 0, 0], ["Cu", "2g", 0, 0.5, 0.6287], ["Ag", "1b", 0.5, 0.5, 0], ["Ge", "1c", 0.5, 0.5, 0.5], ["Ge", "1d", 0, 0, 0.5], ["Ge", "2g", 0, 0.5, 0.8571]], "relaxed_in": "r²SCAN", "starting_structure": "a calculated one from the Alexandria database"}, "values": {"plasma_frequency_eV": 5.73, "rms_fermi_velocity_1e5_m_per_s": 7.99, "resistivity_times_mean_free_path_1e-16_ohm_m2": 12.4, "lowest_plasma_frequency_eV": 5.32, "highest_plasma_frequency_eV": 5.92, "resistivity_times_mean_free_path_along_best_axis_1e-16_ohm_m2": 11.4, "resistivity_times_mean_free_path_along_worst_axis_1e-16_ohm_m2": 14.9}, "ground_state": {"method": "r²SCAN", "program": "dft", "energy_above_hull_meV_per_atom": 69, "magnetic_order": "none"}, "notes_on_the_results": {"notes": ["The plasma frequency is 5.92 eV in the ab plane and 5.32 along c, with a root mean square of 5.73. On their own k-mesh, these sums have 0.35 states per eV and atom at the Fermi level.", "The resistivity times λ is 11.4 × 10⁻¹⁶ Ω m² in the ab plane and 14.9 along c, with a harmonic mean of 12.4."]}, "run_times": {"this_property": ["r²SCAN single point with band energies (10 atoms, 256 k-points, bands at 50 k-points): 26 s on 4 vCPUs (AMD EPYC).", "r²SCAN single point with band energies, 9 runs (10 atoms, 256 k-points): from 13 s (bands at 126 k-points) to 42 s (bands at 943 k-points) on 16 vCPUs (AMD EPYC), summing to 4.4 min.", "BoltzTraP2, band interpolation and Boltzmann transport, 5 runs (10 atoms, 6 bands): from 7 s (50 irreducible k-points) to 33 s (1,887 irreducible k-points) on 4 vCPUs (AMD EPYC), summing to 68 s.", "Together these used 77 vCPU-minutes."]}}